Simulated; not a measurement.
{"formula": "Sr3Ge5", "space_group": "P-62m", "property": "optical response and colour of a metal", "method": {"name": "r²SCAN", "program": "dft", "known_error": "In our tests on 21 metals, its reflectance near 633 nm missed the measured one by 4 percentage points in the median, but by 19 to 28 in copper, TiN and AuAl₂, and in an earlier test by 38 in VN."}, "notes": ["The spectrum is that of independent particles, without local fields or spin–orbit coupling. The free electrons' damping isn't calculated, but taken as 0.1 eV. The transitions between bands are smeared by 0.1 eV, and their lifetimes, which would smooth peaks and dips, are left out.", "A reflectance is a flat surface's at normal incidence, and the colour is that of its mirror reflection in daylight. They and ε are means over polarisations. The film is free-standing and has that mean ε, and the sunlight is AM1.5G. The sphere is far smaller than the wavelength, and a value for a range is a mean over photon energy. The dip is the lowest clear local minimum from 390 to 750 nm, and its place is only rough.", "The lowest plasmon is taken as the first energy at which ε₁ rises through zero with an ε₂ under 2, or under 5 if that zero is sharp. The strongest peak of energy loss can lie far higher. Over 8 eV ε₁ often grazes zero, so the plasmon can be many eV wide, and another zero could have counted. Its energy hasn't been tested against measurement."], "caution": "The crystal's structure or ground state is in some doubt; see the notes after the results.", "values": {"unscreened_plasma_energy_of_free_electrons_eV": 2.64, "least_unscreened_plasma_energy_over_polarisations_eV": 2.46, "polarisation_of_plasmon_and_onset": "along c", "lowest_plasmon_eV": 13.07, "interband_onset_eV": 0.39, "reflectance_percent": {"450 nm": 47, "550 nm": 41, "633 nm": 43, "650 nm": 42}, "permittivity_at_633_nm": {"ε1": 9.1, "ε2": 21}, "dip_in_reflectance": {"wavelength_nm": 740, "reflectance_percent": 38}, "interband_ε2": {"0.5 eV": 8.2, "0.75 eV": 15, "1 eV": 12, "1.25 eV": 9.2, "1.5 eV": 9.2, "2 eV": 20, "3 eV": 11, "5 eV": 6.5}, "colour_CIELAB": {"L*": 71, "a*": 1, "b*": -4, "C*": 4}, "sunlight_absorbed_by_an_opaque_piece_percent": 56, "daylight_through_a_10_nm_film_percent": 26, "width_of_hyperbolic_range_eV": 0.0, "absorption_of_a_small_sphere_in_water_um2_per_um3": {"400 to 700 nm": 12, "700 to 1350 nm": 7.6}, "mean_interband_ε2_from_800_to_2500_nm": 12}, "structure": {"cell": {"a": 7.354, "c": 4.589}, "sites": [["Sr", "3f", 0.3365, 0, 0], ["Ge", "2d", "1/3", "2/3", 0.5], ["Ge", "3g", 0.6822, 0, 0.5]], "relaxed_in": "r²SCAN", "starting_structure": "a guess, made by putting other elements into another crystal's structure, and relaxing or resizing it with learned potentials"}, "ground_state": {"method": "r²SCAN", "program": "dft", "energy_above_hull_meV_per_atom": 18, "magnetic_order": "none"}, "notes_on_the_results": {"notes": ["The free electrons' plasma energy is 2.64 eV (2.5 across c and 3.0 along c). The plasmon is given for light polarised along c, where the crystal conducts best. That polarisation's ε₁ first rises through zero at 0.50 eV, but with an ε₂ of 17 that is too damped to count as a plasmon. The lowest zero that is sharp, or has little loss, is the plasmon at 13.07 eV.", "Up to 8 eV, the mean ε₂ of the transitions between bands has local peaks of 18 at 0.7 eV, 21 at 2.0 eV and 19 at 2.4 eV. For light polarised along c, the ε₂ of the transitions between bands first reaches 1 at 0.39 eV. A clear window, in which it stays under 1 just above the plasmon, is looked for only where the plasmon lies under 5 eV.", "At 633 nm, by axis, ε is 11 + 30i across c and 4.3 + 2.9i along c. Depending on the polarisation, it reflects 56% across c and 17% along c, a contrast of 39 points.", "Between 0.5 and 5 eV, a small sphere of it in water absorbs with its most prominent peak at 1.50 eV, where its cross-section for each volume is 9.5 μm² per μm³ and ε is −0.24 + 4.6i for the polarisation that absorbs most. By 5 eV that cross-section has risen further, to 72. The sphere's plasmon needs ε₁ near −3.5 and a small ε₂.", "From 2.54 eV to 4.53 eV, ε₁ is negative for one polarisation and positive for another, and that is the widest of several such stretches. But to count as hyperbolic it has to be larger in size than ε₂ in both, and no such range is 0.05 eV wide. Within that stretch it comes nearest at 3.48 eV, where ε is −3.9 + 11i across c and 6.8 + 4.5i along c.", "The remaining notes are on the crystal's structure and ground state.", "Learned potentials relaxed some other structures of this formula and put them higher, and DFT didn't calculate them, so one may still be lower."]}, "run_times": {"this_property": ["r²SCAN single point with independent-particle optics (8 atoms, 360 k-points, 126 bands, k·p interpolation between the k-points): 83 s on 4 vCPUs (AMD EPYC)."]}}